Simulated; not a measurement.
{"formula": "ScZr3Ti2", "space_group": "P-62m", "property": "orbital make-up of the electronic states", "method": {"name": "r²SCAN, with Löwdin's projections of the states", "program": "our DFT code", "known_error": "In our tests on 61 crystals, our DFT code and VASP agreed within 0.05 eV on a centre and 1 point on a share nine times in ten, but another choice of orbitals often changes a share by 10 to 60% of itself, and typically moves a centre by 0.1 eV, or by 0.3 for an early metal's d and 0.7 for a metal's p."}, "notes": ["Our DFT code projects the states on free atoms' orbitals, made orthogonal by Löwdin's method, and our own script averages over energy, so counts and shares are approximate.", "A shell's centre is the mean energy of the middle 80% of its filled states, over all its element's atoms, and its marks are the means around their 10% and 90% points. Its count includes its share of the bonds, so a formally empty shell has one too.", "Energies are from the Fermi level, and states are counted down to −17 eV. A shell may have gaps between its marks, so its centre is a mean and needn't be a level. Weight in a distant band can pull a mark far out, and the centre too.", "Densities of states are of both spins, and are converged to about 5%, except beside narrow peaks and in dips. Those at the Fermi level are averaged over about 0.1 eV, so beside a steep edge they take in its tail.", "The rest of the states lies in shells that aren't named, such as most elements' outer s, or in no orbital, as between the atoms. Most metals' empty p shells aren't projected on, so their neighbours' counts and shares take in part of that weight.", "The d shell of Sc is wide enough to take in part of the neighbours' states, so its weight in the filled states and at the Fermi level can be too high.", "The remaining notes are on the crystal's structure and ground state.", "r²SCAN can give a metal moments that are too large, or that the real one lacks, and can choose the wrong order."], "structure": {"cell": {"a": 5.504, "c": 4.983}, "sites": [["Sc", "1a", 0, 0, 0], ["Zr", "3g", 0.3502, 0, 0.5], ["Ti", "2c", "1/3", "2/3", 0]], "relaxed_in": "r²SCAN", "starting_structure": "a calculated one from the Open Quantum Materials Database"}, "values": {"filled_shells": {"Sc 3d": {"electrons_per_atom": 1.8, "centre_eV": -1.16, "lower_mark_eV": -2.4, "upper_mark_eV": -0.3}, "Zr 4d": {"electrons_per_atom": 3.2, "centre_eV": -1.38, "lower_mark_eV": -2.6, "upper_mark_eV": -0.3}, "Ti 3d": {"electrons_per_atom": 2.8, "centre_eV": -1.0, "lower_mark_eV": -2.2, "upper_mark_eV": -0.2}}, "states_at_the_fermi_level_per_eV_per_atom": 0.7, "mean_states_per_eV_per_atom_in_ranges_from_the_fermi_level": {"−1.5 to 0 eV": 1.31, "−0.3 to 0 eV": 1.1, "0 to 0.3 eV": 0.5, "0 to 1.5 eV": 1.47}, "shares_at_the_fermi_level_percent": {"Zr 4d": 49, "Ti 3d": 34, "Sc 3d": 8, "the rest": 9}, "states_at_the_fermi_level_per_eV_per_atom_of_its_element": {"Sc 3d": 0.33, "Zr 4d": 0.68, "Ti 3d": 0.72}}, "ground_state": {"method": "r²SCAN", "program": "our DFT code", "energy_above_hull_meV_per_atom": 68, "magnetic_order": "antiferromagnetic"}, "notes_on_the_results": {"notes": ["Within 1.5 eV of the Fermi level the density of states, per eV and atom and averaged over about 0.1 eV, is highest (2.19) at +1.00 eV. Within 1.5 eV of the Fermi level it is lowest (0.47) at +0.20 eV."]}, "run_times": {"this_property": ["Our DFT code, r²SCAN single point with density of states (6 atoms, 448 k-points, 2,548-point k-mesh for the density of states, spin-polarised): 39 s on 16 vCPUs (Intel Xeon)."]}}